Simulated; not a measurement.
{"formula": "KCo2Cr3S8", "space_group": "C2/m", "property": "refractive index and optical absorption", "method": {"name": "r²SCAN by independent particles, moved to HSE06's gap, without excitons, local fields, phonons or spin–orbit coupling", "program": "dft", "known_error": "We have no test on magnets, and in our tests on 54 other crystals with direct gaps over 1.2 eV, it missed the refractive index measured below the gap by 3% on average."}, "notes": ["In a magnet one shift for all transitions is crude, and those within an ion's own shell, which colour many such crystals, are missing. Its magnetic order, with its orbitals, has less symmetry than the given structure, and so adds to any difference between polarisations. Domains, or warmth, would average that part out.", "HSE06 can open a false gap in a magnetic chalcogenide, pnictide or intermetallic compound of V, Cr, Fe, Co or Ni that is really a metal, or make a real gap far too wide: in one of our tests three times the measured one.", "The onsets share the error of HSE06's gap. In our tests on 44 magnetic insulators of 3d metals, HSE06 missed the measured gap, mostly an edge of absorption, by 0.7 eV on average, and was usually too wide.", "The remaining notes are on the crystal's structure and ground state.", "r²SCAN can choose the wrong magnetic order, or give one to a crystal that really has none."], "caution": "Some of these results are doubtful; see the notes after them.", "values": {"refractive_index_at_long_wavelengths": 3.2, "electronic_permittivity": 10.2, "refractive_index_at_589_nm": 4.59, "refractive_index_at_589_nm_by_polarisation": {"at 14° from a": 3.86, "at 29° from c": 4.35, "nearly perpendicular to the ac plane": 5.41}, "birefringence_at_long_wavelengths": 0.312, "birefringence_at_589_nm": 1.545, "abbe_number": null, "onset_of_direct_absorption_at_1_per_μm_eV": 1.99, "onset_above_band_gap_eV": 0.31, "onset_of_direct_absorption_at_10_per_μm_eV": 2.04, "direct_absorption_at_589_nm_per_μm": 17, "efficiency_of_an_ideal_solar_cell_0.5_μm_thick_by_direct_absorption_percent": 18.6}, "structure": {"cell": {"a": 17.839, "b": 3.385, "c": 8.34, "beta": 105.09}, "sites": [["K", "2a", 0, 0, 0], ["Co", "4i", 0.2057, 0, 0.8321], ["Cr", "2d", 0, 0.5, 0.5], ["Cr", "4i", 0.1579, 0, 0.4761], ["S", "4i", 0.0785, 0, 0.6625], ["S", "4i", 0.2608, 0, 0.3357], ["S", "4i", 0.32, 0, 0.0145], ["S", "4i", 0.4158, 0, 0.6836]], "relaxed_in": "r²SCAN", "starting_structure": "a calculated one, made by putting other elements into a structure from the Materials Project or the Crystallography Open Database and relaxing it with the learned potential PET-OMat"}, "ground_state": {"method": "r²SCAN", "program": "dft", "energy_above_hull_meV_per_atom": 26, "magnetic_order": "antiferromagnetic"}, "notes_on_the_results": {"notes": ["Every transition is moved up by 0.90 eV, which makes the least direct gap 1.99 eV, as in HSE06. The band gap in HSE06 is 1.68 eV, and without phonons nothing is absorbed between the two.", "The transition across r²SCAN's least direct gap is weak: its Kane energy 2|p|²/m is 0.21 eV, as a mean over polarisations. The first transition at that point whose mean Kane energy is 1 eV or more lies 2.52 eV higher. But absorption is strong just above that gap, so the transition across the least direct gap doesn't describe the edge.", "The polarisations' onsets lie close together: their spread, from where one reaches 1 per μm to where all do, is 0.04 eV.", "Up to 9 eV, the mean ε₂, smoothed by 0.1 eV, has a peak of 11 at 2.9 eV.", "Light of 589 nm lies above the direct gap, so the index there is the real part of a complex one, which we haven't tested and which can change fast with the wavelength. The mean index doesn't rise from 656 nm to 486, where it is 4.04 and 3.71, so it has no Abbe number.", "Sunlight (AM1.5G) offers 23.0 mA/cm² above the band gap of 1.68 eV, of which a film 500 nm thick on a mirror, with no reflection at its front, absorbs 14.7 by direct transitions. With only the radiative loss of a perfect absorber with that gap, a film's efficiency would be 18.6%. With so indirect a gap a real film also absorbs with a phonon's help, as silicon does, and could be far more efficient.", "If this gap lies between the filled and the empty d levels of Co, HSE06 may overstate it, since in pyrite it sets such levels over 1 eV farther apart than GW does (Zhang and Jiang, 2021, Front. Chem. 9, 747972). The onsets would then be too high, and the index too low.", "The remaining notes are on the crystal's structure and ground state.", "In its magnetic order, a distortion shifts atoms by up to 0.05 Å, which is averaged out in the structure that is given.", "Without a U, the gap in r²SCAN of a compound with moments on an open d shell can be several times too narrow."]}, "run_times": {"this_property": ["HSE06 single point with band energies (28 atoms, 18 k-points, bands at 10 k-points, spin-polarised): 5.3 min on 16 vCPUs (Intel Xeon).", "r²SCAN single point with independent-particle optics (28 atoms, 96 k-points, 48-point k-mesh for the optics, 280 bands, k·p interpolation between the k-points, spin-polarised): 7.7 min on 16 vCPUs (Intel Xeon).", "r²SCAN single point with independent-particle optics (28 atoms, 96 k-points, 1 k-point for the optics, 88 empty bands, spin-polarised): 3.5 min on 16 vCPUs (Intel Xeon).", "Together these used 4.4 vCPU-hours."]}}